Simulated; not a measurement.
{"formula": "Sc2InSe", "space_group": "R3m", "property": "magnetic moments under pressure", "method": {"name": "r²SCAN, from cells of slightly less and more volume with the shape and atoms relaxed, at 0 K", "program": "dft", "known_error": "In our tests of r²SCAN on three strongly magnetic metals, the net moment's fall with pressure was within 12% of the measured one in two of them, but three times too small in YFe₂, and in 29 crystals whose d ln m/d ln V was 1 or more, another meta-GGA found no magnetic order in half, and typically differed by a factor of two in the rest."}, "caution": "The crystal's structure or ground state is in some doubt; see the notes after the results.", "values": {"log_moment_slope_with_log_volume": 2.99, "hydrostatic_bulk_modulus_GPa": 72.1}, "structure": {"cell": {"a": 3.644, "c": 23.542}, "sites": [["Sc", "3a", 0, 0, 0], ["Sc", "3a", 0, 0, 0.1936], ["In", "3a", 0, 0, 0.4298], ["Se", "3a", 0, 0, 0.598]], "relaxed_in": "r²SCAN", "starting_structure": "a calculated one from the Alexandria database"}, "ground_state": {"method": "r²SCAN", "program": "dft", "energy_above_hull_meV_per_atom": 111, "magnetic_order": "ferromagnetic", "kind_of_order_is_decided_in_this_method": false}, "notes_on_the_results": {"notes": ["With 2% less and more volume (steps of 0.02 in ln V), and the shape and atoms relaxed, in the same magnetic order, the pressure changes by +1.50 and −1.38 GPa, which is a bulk modulus of 72.1 GPa. Each 1% of volume changes a by 0.38% and c by 0.23%.", "The integral of the spin density's size, which is 0.07 μB per atom, changes by −5.77% when squeezed and by +6.18% when stretched, so d ln m/d ln V is 2.99. The net moment changes by −0.007 and +0.008 μB per formula unit.", "The remaining notes are on the crystal's structure and ground state.", "The magnetic order is undecided, since the lowest states are too close to rank with confidence. DFT often gives a metal weak moments that the real one lacks, so this one's may not be real."]}, "run_times": {"this_property": ["r²SCAN relaxation in a fixed cell, 5 runs (4 atoms, 2,700 k-points, spin-polarised): from 23 s (2 steps) to 75 s (3 steps) on 16 vCPUs, summing to 3.4 min."]}}